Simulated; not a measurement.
{"title": "On fluorinated bixbyite Y₂O₃(111), with 3.1 F per nm², one Y atom takes 3 CH₃ in exchange for the surface's halide", "sort": "ligand exchange", "process": "A model of a step in thermal atomic layer etching. Materials and reagents are varied systematically, so this pair needn't be a known or workable etch.", "surface": "fluorinated bixbyite Y₂O₃(111), with 3.1 F per nm². The reacting atom is one of the top Y atoms, chosen for its bonds to F. It starts with 3 O and 3 F as neighbours, of which no F is terminal.", "notation": "Each energy is that of its equation's right side less the left, so it's negative where energy is released. What isn't in square brackets is a gas.", "series": [{"series": "On fluorides and fluorinated surfaces, a metal atom takes 3 CH₃ in exchange for the surface's halide", "what_changes": "the surface", "here": "fluorinated bixbyite Y₂O₃(111), with 3.1 F per nm²"}, {"series": "On fluorinated bixbyite Y₂O₃(111), with 3.1 F per nm², one Y atom takes 3 of an anionic ligand in exchange for the surface's halide", "what_changes": "the ligand", "here": "CH₃"}, {"series": "On fluorinated bixbyite Y₂O₃(111), with 3.1 F per nm², one Y atom takes one CH₃ after another", "what_changes": "their number", "here": 3}, {"series": "On fluorides and fluorinated surfaces, a metal atom takes as many CH₃ as its valence", "what_changes": "the surface", "here": "fluorinated bixbyite Y₂O₃(111), with 3.1 F per nm²"}], "method": {"slab": "The slab was cut from the bulk crystal, with 3 trilayers, of which the lowest is held. Some of the top layer's O were each exchanged for two F, at places that were sought with the learned potential PET-MAD and ranked in r²SCAN+rVV10. Its back has the same ending, which is held too. For this record DFT relaxed all but the 43 held atoms of the slab's 126 (Y₄₈O₆₆F₁₂), in a periodic cell of 14.97 by 14.97 Å at 120° (1.94 nm²) that is 27.5 Å high.", "dft": "Plane-wave PAW DFT in our DFT code, with a cutoff of 570 eV (around which the plane waves fade out), the Γ point alone, Gaussian smearing of 0.02 eV and a dipole correction. Each gas is one molecule in a box, at the same cutoff. Structures were converged on r²SCAN+rVV10's own forces, to 0.03 eV/Å unless a doubt says otherwise, by our optimiser, in which a learned potential only chooses the next point. Each energy is then a single point with a search for lower electronic states, magnetic ones included. The values in HSE06-D3(BJ), rev-vdW-DF2, RPBE and ωB97M-V are such single points on r²SCAN+rVV10's structures, and not those methods' own minima or saddles. RPBE has no dispersion term, so can put a state that dispersion binds, as it does a large adsorbed molecule, far too high.", "search": "Each changed surface was searched with the potential PET-MAD-S 1.6, learned from r²SCAN without spin, with D3(BJ) added, in 432 to 528 relaxations from random starts, short hot dynamics, ligands placed anew and hops of anions. Only forms in which every ligand is whole and bonded to the reacting atom, and no other metal atom has moved by over 1.6 Å, were counted. Those counts include a deeper search, from new starts and with more moves of anions, for the surface with 2 CH₃ on its Y atom and 2 F fewer, the surface with 3 CH₃ on its Y atom and 3 F fewer and the surface without its Y atom and 3 F. The vacancy was also searched without the limit on moves, which found nothing over 0.1 eV below the given form. More starts were then made from these states' forms and their relatives' (with other ligands, or more or fewer, on this slab or a like one), and most were first relaxed and ranked with a second learned potential. Such a start led DFT to the given form of [the surface without its Y atom and 3 F]. This record's counts and times leave out that ranking, and the starts that weren't kept. Molecules' shapes and spins were searched with the learned potential OrbMol-v2. DFT relaxed the lowest one or few of each, and its own lowest is given. A lower form may exist."}, "known_errors": ["This sort missed our check against the temperatures at which chlorosilanes and TiCl₄ begin to etch fluoride powders, which tests only an order. Over 17 cases, the energy of an atom's whole removal from one flat face in r²SCAN+rVV10 put 28 of 38 like pairs (74%) in the measured order, where the mark was 75% and chance gives 50%. Those cases rest on seven slabs, and no other ligand or sort of surface was tested.", "A search with twice the effort and another seed led DFT to a form of one of the changed surfaces over 0.1 eV lower in 11 of 46 repeated cases (by up to 1.33 eV). Those repeats were made without any deeper search. On halides, slabs with 1.5 to 2.1 times the atoms changed 12 cases' energies by 0.076 eV on average (2.1% of their mean size), and by at most 0.22. VASP, on the same structures and where it found the same total moments, changed 26 cases' energies by 0.035 eV on average (1.3% of their mean size), and by at most 0.18. A finer k-mesh changed 24 cases' energies by 0.007 eV on average (0.2% of their mean size), and by at most 0.08.", "With two or more ligands on the atom, one search alone can miss a far lower form. ", "Molecules and crystals passed our check of the changes between like cases, against measured or tabulated enthalpies, which include the vibrations that these energies lack. r²SCAN+rVV10's mean errors, with their shares of the enthalpies' mean size, were 0.17 eV (5%) for 19 sublimations of halides, 0.10 eV (9%) for 13 gaseous dimers and adducts, 0.31 eV (33%) for 9 gas reactions that each exchange two to four F for Cl (half of it from InF₃ alone) and 0.33 eV (35%) for 4 reactions that form gaseous acetylacetonates. In the first two groups its values mostly lie above the enthalpies. On r²SCAN+rVV10's structures the four shares were 4, 8, 50 and 52% in HSE06-D3(BJ); 11, 10, 39 and 46% in rev-vdW-DF2; 43, 42, 41 and 53% in RPBE; 4, 5, 35 and 24% in ωB97M-V.", "Energies are electronic ones, extrapolated to no smearing, with no zero-point, thermal or entropy terms and no spin–orbit coupling. They hold for this slab and coverage, and the slab's size wasn't varied for this case.", "These are differences between minima. No barrier was calculated, nor any decomposition of the ligands, and each gas is the one written molecule, though some would condense or form larger ones."], "values": [{"quantity": "energy to take up the last ligand from its acid", "definition": "[the surface with 2 CH₃ on its Y atom and 2 F fewer] + CH₄ → [the surface with 3 CH₃ on its Y atom and 3 F fewer] + HF", "eV": {"r²SCAN+rVV10": 3.14, "HSE06-D3(BJ)": 2.94, "rev-vdW-DF2": 3.05, "RPBE": 3.2, "ωB97M-V": 3.05}, "agreement": "The 4 methods with dispersion agree on the sign, and span 0.20 eV, or 6% of r²SCAN+rVV10's value. RPBE, without dispersion, has the same sign as r²SCAN+rVV10."}, {"quantity": "energy for the atom to leave with its ligands", "definition": "[the surface with 3 CH₃ on its Y atom and 3 F fewer] → [the surface without its Y atom and 3 F] + Y(CH₃)₃", "eV": {"r²SCAN+rVV10": 7.58, "HSE06-D3(BJ)": 7.54, "rev-vdW-DF2": 6.75, "RPBE": 4.48, "ωB97M-V": 8.01}, "agreement": "The 4 methods with dispersion agree on the sign, and span 1.26 eV, or 17% of r²SCAN+rVV10's value. RPBE, without dispersion, has the same sign as r²SCAN+rVV10."}, {"quantity": "energy for the atom to leave as its plain halide", "definition": "[the starting surface] → [the surface without its Y atom and 3 F] + YF₃", "eV": {"r²SCAN+rVV10": 8.57, "HSE06-D3(BJ)": 8.31, "rev-vdW-DF2": 7.67, "RPBE": 5.84, "ωB97M-V": 8.84}, "agreement": "The 4 methods with dispersion agree on the sign, and span 1.17 eV, or 14% of r²SCAN+rVV10's value. RPBE, without dispersion, has the same sign as r²SCAN+rVV10."}, {"quantity": "energy of the whole removal from this site", "definition": "[the starting surface] + 3 CH₄ → [the surface without its Y atom and 3 F] + Y(CH₃)₃ + 3 HF", "eV": {"r²SCAN+rVV10": 16.87, "HSE06-D3(BJ)": 16.28, "rev-vdW-DF2": 15.79, "RPBE": 13.9, "ωB97M-V": 17.04}, "agreement": "The 4 methods with dispersion agree on the sign, and span 1.25 eV, or 7% of r²SCAN+rVV10's value. RPBE, without dispersion, has the same sign as r²SCAN+rVV10."}, {"quantity": "energy to take up the last ligand from another reagent", "definition": "[the surface with 2 CH₃ on its Y atom and 2 F fewer] + Al(CH₃)₃ → [the surface with 3 CH₃ on its Y atom and 3 F fewer] + AlF(CH₃)₂", "eV": {"r²SCAN+rVV10": 0.97, "HSE06-D3(BJ)": 0.91, "rev-vdW-DF2": 0.95, "RPBE": 1.14, "ωB97M-V": 0.93}, "agreement": "The 4 methods with dispersion agree on the sign, and span 0.06 eV, or 6% of r²SCAN+rVV10's value. RPBE, without dispersion, has the same sign as r²SCAN+rVV10."}, {"quantity": "energy of the whole removal from this site by that reagent", "definition": "[the starting surface] + 3 Al(CH₃)₃ → [the surface without its Y atom and 3 F] + Y(CH₃)₃ + 3 AlF(CH₃)₂", "eV": {"r²SCAN+rVV10": 10.35, "HSE06-D3(BJ)": 10.16, "rev-vdW-DF2": 9.48, "RPBE": 7.72, "ωB97M-V": 10.69}, "agreement": "The 4 methods with dispersion agree on the sign, and span 1.21 eV, or 12% of r²SCAN+rVV10's value. RPBE, without dispersion, has the same sign as r²SCAN+rVV10."}], "notes": ["In the search for the surface with 2 CH₃ on its Y atom and 2 F fewer, the learned potential met a form 0.13 eV below its own lowest, in which a ligand was no longer bonded to the reacting atom, and which DFT didn't calculate. That form was passed over, so the state may be metastable.", "In the search for the surface with 3 CH₃ on its Y atom and 3 F fewer, the learned potential met a form 0.22 eV below its own lowest, in which a ligand was no longer bonded to the reacting atom, and which DFT didn't calculate. That form was passed over, so the state may be metastable."], "states": {"about": "All of these are r²SCAN+rVV10's, unless a key names another method. An atom's number is its place in the cell, and a bonded neighbour is any atom within about 1.3 times the sum of the covalent radii. A slab's gap and edges are those of the whole thin slab at its k-points, surface states and underside included, so they aren't the material's own. Where a molecule has no bound empty level, its LUMO is a state of its box. The dipole is the whole cell's, and is positive where its positive end is on top. Numbers differ from state to state. Positions are those of the reacting atom, its ligands and their bonded neighbours, or of the atoms around a vacancy, with the vacuum along +z.", "each": [{"state": "the starting surface", "formula": "Y₄₈O₆₆F₁₂", "bonded_neighbours_Å": {"Y102": "O86 2.19, O85 2.19, O84 2.19, F121 2.33, F123 2.33, F122 2.33"}, "bonds_that_tie_it_to_the_surface_Å": {"Y102": [2.19, 2.19, 2.19, 2.33, 2.33, 2.33]}, "bader_charges_e": {"Y102": 2.26}, "gap_eV": {"r²SCAN+rVV10": 4.25, "HSE06-D3(BJ)": 5.17}, "band_edges_from_the_vacuum_eV": {"r²SCAN+rVV10": {"highest_filled": -6.06, "lowest_empty": -1.8}, "HSE06-D3(BJ)": {"highest_filled": -6.75, "lowest_empty": -1.59}}, "dipole_e_Å": 0.07, "positions_Å": "O84 9.13 14.06 12.33; O85 7.61 10.98 12.33; O86 5.71 13.84 12.33; Y102 7.48 12.96 13.26; F121 7.43 14.99 14.40; F122 9.27 11.99 14.40; F123 5.75 11.90 14.40"}, {"state": "the surface with 2 CH₃ on its Y atom and 2 F fewer", "formula": "Y₄₈C₂H₆O₆₆F₁₀", "bonded_neighbours_Å": {"Y102": "O85 2.18, O84 2.19, O86 2.19, F121 2.35, C129 2.70, C125 2.71"}, "bonds_that_tie_it_to_the_surface_Å": {"Y102": [2.18, 2.19, 2.19, 2.35]}, "ligands'_bonds_to_metal_atoms_Å": ["CH₃: C125–Y99 2.72, C125–Y102 2.71, C125–Y109 2.72", "CH₃: C129–Y100 2.73, C129–Y102 2.70, C129–Y110 2.76"], "rise_from_its_starting_place_Å": 0.01, "bader_charges_e": {"Y102": 2.18, "C125": -0.66, "C129": -0.64, "sum over the ligands": -1.5}, "gap_eV": {"r²SCAN+rVV10": 4.26, "HSE06-D3(BJ)": 5.17}, "dipole_e_Å": 0.09}, {"state": "the surface with 3 CH₃ on its Y atom and 3 F fewer", "formula": "Y₄₈C₃H₉O₆₆F₉", "bonded_neighbours_Å": {"Y102": "O86 2.18, O85 2.18, O84 2.18, C128 2.75, C132 2.75, C124 2.75"}, "bonds_that_tie_it_to_the_surface_Å": {"Y102": [2.18, 2.18, 2.18]}, "ligands'_bonds_to_metal_atoms_Å": ["CH₃: C124–Y100 2.69, C124–Y102 2.75, C124–Y110 2.74", "CH₃: C128–Y101 2.69, C128–Y102 2.75, C128–Y111 2.74", "CH₃: C132–Y99 2.69, C132–Y102 2.75, C132–Y109 2.73"], "rise_from_its_starting_place_Å": 0.03, "bader_charges_e": {"Y102": 2.15, "C124": -0.66, "C128": -0.65, "C132": -0.66, "sum over the ligands": -2.25}, "gap_eV": {"r²SCAN+rVV10": 4.27, "HSE06-D3(BJ)": 5.18}, "band_edges_from_the_vacuum_eV": {"r²SCAN+rVV10": {"highest_filled": -6.03, "lowest_empty": -1.76}, "HSE06-D3(BJ)": {"highest_filled": -6.71, "lowest_empty": -1.53}}, "dipole_e_Å": 0.09, "positions_Å": "O84 9.12 14.06 12.35; O85 7.61 10.99 12.35; O86 5.72 13.82 12.35; Y99 5.62 9.85 13.20; Y100 11.10 12.90 13.20; Y101 5.72 16.12 13.20; Y102 7.48 12.96 13.29; Y109 3.82 13.11 13.53; Y110 9.18 9.71 13.54; Y111 9.45 16.05 13.53; C124 9.37 11.99 15.04; H125 8.48 11.78 15.64; H126 10.10 11.24 15.41; H127 9.76 12.91 15.51; C128 7.37 15.08 15.04; H129 7.98 14.38 15.65; H130 7.68 16.07 15.42; H131 6.37 14.97 15.50; C132 5.70 11.81 15.04; H133 6.31 11.02 15.51; H134 5.96 12.70 15.64; H135 4.68 11.55 15.41"}, {"state": "CH₄", "formula": "CH₄", "bonded_neighbours_Å": {"H1": "C2 1.09"}, "bader_charges_e": {"H1": -0.01, "C2": 0.02}}, {"state": "HF", "formula": "HF", "bonded_neighbours_Å": {"H1": "F2 0.92"}, "bader_charges_e": {"H1": 0.72, "F2": -0.72}}, {"state": "the surface without its Y atom and 3 F", "formula": "Y₄₇O₆₆F₉", "other_starts_relaxed_by_dft_lie_higher_by_eV": [0.17, 0.38, 0.61], "bonded_neighbours_Å": {"O85": "Y109 2.07, Y61 2.15, Y99 2.30", "O84": "Y110 2.07, Y59 2.15, Y100 2.30", "O86": "Y108 2.07, Y60 2.15, Y101 2.31", "F121": "Y109 2.23, Y100 2.24", "F122": "Y108 2.23, Y99 2.24", "F120": "Y110 2.23, Y101 2.24", "Y110": "O84 2.07, O117 2.23, O88 2.24, O92 2.28, F120 2.23", "Y108": "O86 2.07, O119 2.23, O89 2.23, O90 2.28, F122 2.23"}, "gap_eV": {"r²SCAN+rVV10": 3.64, "HSE06-D3(BJ)": 4.48}, "dipole_e_Å": 0.29, "positions_Å": "O84 9.35 14.15 12.23; O85 7.58 10.74 12.23; O86 5.52 13.98 12.23; Y108 4.05 13.18 13.46; Y110 9.39 15.81 13.46; F120 7.50 15.48 14.60; F121 9.66 11.68 14.60; F122 5.29 11.71 14.60"}, {"state": "Y(CH₃)₃", "formula": "YC₃H₉", "bonded_neighbours_Å": {"Y1": "C6 2.33, C10 2.33, C2 2.33"}, "bader_charges_e": {"Y1": 1.97, "C2": -0.55, "C6": -0.55, "C10": -0.55}, "homo_lumo_gap_eV": {"r²SCAN+rVV10": 3.41, "HSE06-D3(BJ)": 3.9}, "positions_Å": "Y1 9.30 8.44 9.01; C2 7.37 7.20 9.49; H3 7.43 6.64 10.43; H4 6.53 7.90 9.60; H5 7.08 6.49 8.71; C6 9.71 9.83 10.83; H7 9.95 9.31 11.77; H8 10.51 10.57 10.66; H9 8.80 10.41 11.03; C10 8.83 9.79 7.17; H11 9.60 10.55 6.96; H12 8.64 9.25 6.24; H13 7.91 10.35 7.39"}, {"state": "YF₃", "formula": "YF₃", "bonded_neighbours_Å": {"Y1": "F2 1.99, F4 1.99, F3 1.99"}, "bader_charges_e": {"Y1": 2.32, "F4": -0.77}}, {"state": "Al(CH₃)₃", "formula": "AlC₃H₉", "bonded_neighbours_Å": {"Al1": "C2 1.95, C10 1.95, C6 1.95"}, "bader_charges_e": {"Al1": 2.35, "C10": -0.75}}, {"state": "AlF(CH₃)₂", "formula": "AlC₂H₆F", "bonded_neighbours_Å": {"Al1": "F2 1.66, C3 1.94, C7 1.94"}, "bader_charges_e": {"Al1": 2.41, "F2": -0.89, "C7": -0.77}}]}, "run_times": ["r²SCAN+rVV10 relaxation in our DFT code, with the learned potential PET-MAD choosing the steps, 9 runs (122 to 135 atoms): 54 to 231 s each on 16 vCPUs (AMD EPYC, AMD EPYC 9755, Intel Xeon).", "r²SCAN+rVV10 single point in our DFT code, with a search for lower electronic states, 9 runs (122 to 135 atoms): 121 to 283 s each on 16 vCPUs (AMD EPYC, AMD EPYC 9755, Intel Xeon).", "search for low forms with the learned potential PET-MAD and D3(BJ), 9 runs (122 to 135 atoms): 993 to 3,269 s each on 16 vCPUs (AMD EPYC, Intel Xeon).", "search for low forms with the learned potential PET-MAD and D3(BJ) (126 atoms): 2,419 s on 32 vCPUs (AMD EPYC).", "rev-vdW-DF2 single point in our DFT code, with a search for lower electronic states, 4 runs (122 to 135 atoms): 57 to 211 s each on 16 vCPUs (AMD EPYC, AMD EPYC 9755, Intel Xeon).", "RPBE single point in our DFT code, with a search for lower electronic states, 4 runs (122 to 135 atoms): 54 to 202 s each on 16 vCPUs (AMD EPYC, AMD EPYC 9755, Intel Xeon).", "HSE06-D3(BJ) single point in our DFT code, with a search for lower electronic states (126 atoms): 28 s on one H200.", "ωB97M-V single point in our DFT code, with a search for lower electronic states (126 atoms): 46 s on one H200.", "HSE06-D3(BJ) single point in our DFT code, with a search for lower electronic states, 2 runs (132 to 135 atoms): 798 to 1,446 s each on 16 vCPUs (AMD EPYC 9755, Intel Xeon).", "a run of our DFT code that needed more memory, 2 runs (132 to 135 atoms): 589 to 1,475 s each on 16 vCPUs (AMD EPYC, AMD EPYC 9755).", "ωB97M-V single point in our DFT code, with a search for lower electronic states, 2 runs (132 to 135 atoms): 1,317 to 2,918 s each on 32 vCPUs (AMD EPYC 9755, Intel Xeon).", "search for a molecule's low forms with the learned potential OrbMol-v2, 6 runs (2 to 13 atoms): 12 to 22 s each on 8 vCPUs (AMD EPYC, Intel Xeon).", "r²SCAN+rVV10 relaxation of a molecule in our DFT code, with the learned potential OrbMol-v2 choosing the steps, 6 runs (2 to 13 atoms): 12 to 32 s each on 16 vCPUs (AMD EPYC).", "r²SCAN+rVV10 single point of a molecule in our DFT code, with a search for lower electronic states, 6 runs (2 to 13 atoms): 32 to 58 s each on 8 vCPUs (AMD EPYC).", "rev-vdW-DF2 single point of a molecule in our DFT code, with a search for lower electronic states, 6 runs (2 to 13 atoms): 18 to 47 s each on 8 vCPUs (AMD EPYC).", "RPBE single point of a molecule in our DFT code, with a search for lower electronic states, 6 runs (2 to 13 atoms): 9 to 24 s each on 8 vCPUs (AMD EPYC, Intel Xeon).", "HSE06-D3(BJ) single point of a molecule in our DFT code, with a search for lower electronic states, 5 runs (2 to 13 atoms): 19 to 41 s each on 8 vCPUs (AMD EPYC).", "ωB97M-V single point of a molecule in our DFT code, with a search for lower electronic states, 3 runs (2 to 5 atoms): 66 to 103 s each on 8 vCPUs (AMD EPYC).", "HSE06-D3(BJ) single point in our DFT code, with a search for lower electronic states (122 atoms): 22 s on one H100.", "ωB97M-V single point in our DFT code, with a search for lower electronic states (122 atoms): 58 s on one H100.", "HSE06-D3(BJ) single point of a molecule in our DFT code, with a search for lower electronic states (13 atoms): 9 s on one H200.", "ωB97M-V single point of a molecule in our DFT code, with a search for lower electronic states, 3 runs (10 to 13 atoms): 17 to 19 s each on one H200.", "a run of our DFT code that needed more memory, 2 runs (10 to 13 atoms): 31 to 49 s each on 8 vCPUs (AMD EPYC)."]}